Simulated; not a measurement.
{"formula": "YbNi5", "space_group": "P6/mmm", "property": "surface energy and work function", "of": {"face": "(1 0 -1 1)", "terminations": ["Ni, with Ni at 0.48 Å and Ni at 0.95 Å beneath it as cut", "YbNi2, with Ni at 0.95 Å beneath it as cut"]}, "method": {"name": "r²SCAN on a slab", "program": "dft", "known_error": "In our r²SCAN tests on four faces of Fe and Ni, work functions were 0.25 to 1.0 eV too low, and Fe's mean surface energy matched measurement; other magnets' are untested."}, "notes": ["The slab was started in the crystal's magnetic order, and no other was tried at the face.", "Its f electrons can settle in other orbitals than the crystal's, which isn't checked directly. In our tests that moved a metal's surface energy by about 0.1 J/m², and made an oxide's far too high.", "The surface stress is rough: in our test on one face of a metal, it went from 0.8 to 1.9 N/m with the mesh and the thickness.", "The moments are sizes, for each element's outermost atoms, however deep those lie. Each is within a sphere whose radius is about 0.4 of its atom's shortest bond, so a change in that bond at the face changes the value by that alone.", "The cut breaks 32.6 Ni–Ni (2.40 to 2.79 Å) and 32.6 Yb–Ni (2.79 to 3.10 Å) bonds per nm², for the two new faces together.", "The slab's two sides differ, so its energy and stress are their means, and any pair of numbers is in the order of the terminations.", "The slab is bare and stoichiometric. A learned potential (PET-OMat) chose its cut and starting positions, from which r²SCAN relaxed it, with its middle held. A reconstruction may have been missed, and no other thickness was tried.", "The values leave out spin–orbit coupling.", "The remaining notes are on the crystal's structure and ground state.", "r²SCAN binds trivalent Yb too weakly, by about 0.6 eV for each Yb atom beyond its usual error, and divalent YbCl₂ by 0.4, in our tests against measurement. It also puts Yb's filled 4f levels too high, which narrows the gap of a compound of divalent Yb or closes it.", "r²SCAN can give a metal moments that are too large, or that the real one lacks, and can choose the wrong order."], "caution": "Some of these results are doubtful; see the notes after them.", "structure": {"cell": {"a": 4.832, "c": 3.899}, "sites": [["Yb", "1a", 0, 0, 0], ["Ni", "2c", "1/3", "2/3", 0], ["Ni", "3g", 0.5, 0, 0.5]], "relaxed_in": "r²SCAN", "starting_structure": "a measured one from the Crystallography Open Database", "slab": {"atoms": 24, "thickness_A": 11.4, "surface_cell": {"a": 4.83, "b": 6.21, "gamma": 67.1}}}, "values": {"mean_surface_energy_J_per_m2": 2.11, "work_function_eV": [4.27, 3.7], "mean_tensile_surface_stress_averaged_over_directions_N_per_m": 1.7, "outer_atoms_move_out_from_slab_middle_A": [{"Ni": -0.13}, {"Ni": -0.1, "Yb": -0.12}], "moment_within_spheres_of_topmost_atoms_μB": [{"Ni": 0.81, "Yb": 0.43}, {"Ni": 0.68, "Yb": 0.31}], "their_moment_within_spheres_in_the_crystal_μB": [{"Ni": 0.51, "Yb": 0.4}, {"Ni": 0.58, "Yb": 0.4}]}, "ground_state": {"method": "r²SCAN", "program": "dft", "energy_above_hull_meV_per_atom": 0, "magnetic_order": "ferromagnetic", "kind_of_order_is_decided_in_this_method": false}, "notes_on_the_results": {"notes": ["Those differ slightly, which adds to the error of any difference between the runs, and can by itself fail a check.", "Another cut of this face gives 2.12 J/m², as the mean of its two sides.", "Another cut of this face gives 2.17 J/m².", "The remaining notes are on the crystal's structure and ground state.", "The magnetic order is undecided, since the lowest states are too close to rank with confidence.", "Spin–orbit coupling takes the ground state's density of states at the Fermi level from 1.52 to 1.94 per eV per atom. So large a change may come from a sharp peak, and is then unreliable."]}, "run_times": {"this_property": ["The learned potential PET-OMat, first guess at the structure, which DFT may not use (6 atoms): 7 s on 4 vCPUs (Intel Xeon).", "The learned potential PET-OMat, screening and relaxations of candidate slabs, 3 runs (at most 96 atoms): from 35 s (1 face) to 2.5 min (12 faces) on 16 vCPUs, summing to 4.0 min.", "r²SCAN relaxation in a fixed cell (18 atoms, 80 k-points, spin-polarised, cell with vacuum, 5 steps): 28 min on 32 vCPUs (Intel Xeon).", "r²SCAN relaxation in a fixed cell (18 atoms, 64 k-points, spin-polarised, cell with vacuum, 5 steps): 24 min on 16 vCPUs (Intel Xeon).", "r²SCAN single point, with its SCF unconverged (18 atoms, 168 k-points, spin-polarised, cell with vacuum): 32 min on 16 vCPUs (Intel Xeon).", "r²SCAN single point (18 atoms, 168 k-points, spin-polarised, cell with vacuum): 49 min on 32 vCPUs (Intel Xeon).", "r²SCAN single point (18 atoms, 144 k-points, spin-polarised, cell with vacuum): 21 min on 16 vCPUs (Intel Xeon).", "r²SCAN single point (6 atoms, 2,448 k-points, spin-polarised): 2.6 min on 4 vCPUs (AMD EPYC 9R45).", "r²SCAN single point, 3 runs (spin-polarised): from 3.5 min (6 atoms, 2,688 k-points) to 17 min (24 atoms, 144 k-points, cell with vacuum) on 4 vCPUs (Intel Xeon), summing to 28 min.", "r²SCAN single point, 3 runs (spin-polarised): from 3.5 min (12 atoms, 1,242 k-points) to 20 min (48 atoms, 54 k-points, cell with vacuum) on 16 vCPUs (Intel Xeon), summing to 34 min.", "r²SCAN relaxation in a fixed cell (24 atoms, 64 k-points, spin-polarised, cell with vacuum, 4 steps): 11 s on one H100 GPU.", "r²SCAN relaxation in a fixed cell, 2 runs (48 atoms, 24 k-points, spin-polarised, cell with vacuum, 4 steps): 7.9 to 14 min each on 16 vCPUs (Intel Xeon).", "Together these used 80 vCPU-hours and 11 s of an H100.", "These runs were for 5 cuts of its faces together."]}}